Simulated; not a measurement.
{"formula": "CuCoF5", "space_group": "Immm", "property": "magnetic ground state among collinear orders", "method": {"name": "r²SCAN+U (U = 3 eV on Cu and 2.3 eV on Co)", "program": "dft", "known_error": "On oxides and halides with a U in our tests, it told rightly whether a magnet has a net moment or is an antiferromagnet in 158 of 184, missed measured ordered moments by 0.3 μB on average, and gave an order to 10 of 11 that really have none. Its competing phases and elements may have used any of our builds. Put on one zero, their energies agreed within 0.13 meV per atom in nine of ten, but about one magnetic run in fifty ended in another state."}, "notes": ["The moments are spins alone, and a site's is that within a sphere whose radius is about 0.4 of its atom's shortest bond.", "A label such as F2 counts that element's sites, in the structure's order.", "In our tests on five chlorides and bromides, the gap in r²SCAN with a U was up to 1.5 eV too narrow. We have tested no fluoride, whose gap may be several eV too narrow.", "Where Cu is beyond divalent, the gap and the moments can be false: r²SCAN with a U gave both to LaCuO₃, whose films are paramagnetic metals (Wang et al., arXiv:2504.07369, 2025)."], "caution": "Some of these results are doubtful; see the notes after them.", "structure": {"cell": {"a": 3.575, "b": 6.312, "c": 8.055}, "sites": [["Cu", "2a", 0, 0, 0], ["Co", "2c", 0.5, 0.5, 0], ["F", "2b", 0, 0.5, 0.5], ["F", "4g", 0, 0.3113, 0], ["F", "4i", 0, 0, 0.2815]], "relaxed_in": "r²SCAN+U (U = 3 eV on Cu and 2.3 eV on Co)", "starting_structure": "a calculated one from the Alexandria database"}, "values": {"magnetic_order": "antiferromagnetic", "kind_of_order_is_decided_in_this_method": true, "net_moment_μB_per_formula_unit": 0.0, "site_moments_μB": {"Cu": [0.79, -0.79], "Co": [2.98, -2.98], "F2": [0.04, -0.04], "F3": [0.21, -0.21]}, "list_of_orders": [{"order": "the ground state's order (spins opposed in all of the Cu–Cu pairs at 3.58 Å and none of the Co–Cu pairs at 4.03 Å)", "energy_meV_per_magnetic_atom": -39}, {"order": "spins opposed in all of the Cu–Cu pairs at 3.58 Å and half of the Co–Cu pairs at 4.03 Å", "energy_meV_per_magnetic_atom": -35}, {"order": "spins opposed in all of the Cu–Cu pairs at 3.58 Å and all of the Co–Cu pairs at 4.03 Å", "energy_meV_per_magnetic_atom": -32}, {"order": "Co opposed to Cu (spins opposed in none of the Cu–Cu pairs at 3.58 Å and all of the Co–Cu pairs at 4.03 Å)", "energy_meV_per_magnetic_atom": -4.4}, {"order": "parallel spins", "energy_meV_per_magnetic_atom": 0}]}, "ground_state": {"method": "r²SCAN+U", "program": "dft", "energy_above_hull_meV_per_atom": 96}, "notes_on_the_results": {"notes": ["By their coarse meshes of k-points, the list's energies can be several meV off.", "Another structure of this formula, one built by analogy with a form of AgCoF₅, in space group C2/c, lies 72 meV per atom below the crystal.", "Spins are opposed in all of the Co–Co pairs at 3.57 Å and in all of the Cu–Cu pairs at 3.57 Å. The spins form alternating (110) layers, 3.1 Å apart. The pairs that F bridges at over 140° are Cu–F–Cu at 3.57 Å (180°), all opposed; and Co–F–Cu at 4.03 Å (180°), all parallel.", "This is the lowest state found from 12 collinear starts. The list's distances and energies, per Cu or Co atom, are from rougher runs with fewer k-points, on the structure relaxed from parallel spins. With the two compared states relaxed and with the full k-points, this state lies 39 meV per Cu or Co atom below parallel spins. The list leaves out further states, from −19.8 up.", "The electrons with a U may settle in several states, and this is the lowest that a search found in this cell."]}}